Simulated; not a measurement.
{"formula": "PdVSe4", "space_group": "Cm", "property": "magnetocrystalline anisotropy and orbital moments", "method": {"name": "r²SCAN with spin–orbit coupling, in the projected form, by second variation, summed by tetrahedra", "program": "dft", "known_error": "On 20 ferromagnetic metals in our tests, given their measured structures and orders, it had the measured easy direction for 16 and the anisotropy constant within a factor of two for 10, but another order can reverse its sign. r²SCAN has no unique form for spins that can tilt. On 60 random magnets with small cells, in the DFT code but with smearing, older PAW data and coarser k-meshes, the spin–orbit part in its multicollinear form, which we trust less, differed from the projected form's by a median of 21%, and had the other sign for 6. In the projected form, second variation came within 10% of self-consistent runs for 56 of the 58 of those that had both."}, "notes": ["The anisotropy is for 0 K, and includes the dipolar energy. We haven't tested the orbital moments against measurements.", "An element's sites are numbered as they come in the structure.", "The remaining notes are on the crystal's structure and ground state.", "Without a U, r²SCAN+rVV10 can turn an insulating sulfide or selenide with moments into a metal, as r²SCAN did GaV₄S₈ in our tests, though most such metals had no gap in HSE06 either.", "r²SCAN+rVV10 can give a metal moments that are too large, or that the real one lacks, and can choose the wrong order."], "caution": "Some of these results are doubtful; see the notes after them.", "values": {"anisotropy_constant_MJ_per_m3": 0.027, "anisotropy_energy_meV_per_magnetic_atom": 0.021, "easy_axis": "[−0.11 0 1]", "hard_axis": "[1 0 0.82]", "direction_is_clear_of_the_k_point_error": false, "spin_magnetisation_T": 0.09, "orbital_moments_μB": {"spins along [−0.11 0 1]": {"V": -0.01, "Se1": 0.005, "Se3": 0.003, "Se4": 0.005}, "spins along b": {"V": -0.02, "Se1": 0.002, "Se3": 0.004, "Se4": 0.01}}}, "structure": {"cell": {"a": 12.286, "b": 3.566, "c": 5.946, "beta": 100.77}, "sites": [["Pd", "2a", 0, 0, 0], ["V", "2a", 0.496, 0, 0.5715], ["Se", "2a", 0.1058, 0, 0.4025], ["Se", "2a", 0.3923, 0, 0.152], ["Se", "2a", 0.6347, 0, 0.904], ["Se", "2a", 0.8618, 0, 0.62]], "relaxed_in": "r²SCAN+rVV10", "starting_structure": "a calculated one from the Alexandria database"}, "ground_state": {"method": "r²SCAN+rVV10", "program": "dft", "energy_above_hull_meV_per_atom": 51, "magnetic_order": "ferromagnetic"}, "notes_on_the_results": {"notes": ["Spin–orbit coupling is added to the collinear state by second variation. In r²SCAN the spin moments within atomic spheres are V 1.16, Se1 −0.07, Se2 −0.04, Se3 −0.06, Se4 −0.10 μB.", "The easiest direction comes out as [−0.11 0 1]. Spins along b cost 0.021 meV per magnetic atom more, and along [1 0 0.82], the hardest, 0.401. The barrier between the first two is K = 0.027 MJ/m³, to within about 0.049 from the k-points and how they are summed. K is too near its error, so which direction is easier isn't settled.", "In meV per magnetic atom, the energy along b less that along [−0.11 0 1] is made of −0.002 from spin–orbit coupling in second variation with smearing, +0.028 from removing the smearing and −0.005 from the dipolar fields between the atoms (without a sample's shape). Half the change in each element's spin–orbit energy is Pd +0.000, V −0.017, Se +0.038. That splits what two elements cause together equally between them, and would add up to the first part if second order were exact. Here the shares add up to +0.021, which is far from it, so they are at best a rough guide to which element causes the anisotropy.", "Orbital moments are means over a site's atoms, projected on orthogonalised (Löwdin) atomic orbitals, in second variation, and positive where parallel to the atom's spin.", "The anisotropy field 2|K|/M would be 0.75 T and the hardness 2.04, but no field, magnetic hardness or energy product is given as a value, since K's sign isn't settled.", "The elements' parts add up to far more than the first part, as second order isn't enough, so second variation may be far off a self-consistent result.", "The dipolar part is summed over the spin density of the run without spin–orbit coupling. It leaves out each atom's field on itself, taking an atom to be all the points that lie nearest to it. With touching spheres as the atoms, it would be −0.0042 meV per magnetic atom, in place of −0.0048.", "In its projected form, r²SCAN sees the spin density only along the direction that is being tested, so a tilt of the spins away from that direction has no exchange field.", "The finest k-mesh has 3,072 points. The directions' energies are summed on it by tetrahedra, which have no smearing but converge more slowly with the k-mesh. The density, the spin and orbital moments and the elements' shares have a Gaussian smearing of 0.1 eV. The PAW data and the cutoff, of 495 eV, are the defaults of the DFT code."]}, "run_times": {"this_property": ["r²SCAN single point (6 atoms, 384 k-points, spin-polarised): 1.8 min on 4 vCPUs (Intel Xeon).", "NumPy and SciPy, dipolar sum over the spin density: 7 s on 4 vCPUs (Intel Xeon).", "r²SCAN single point with force-theorem magnetic anisotropy, continued from the converged state (6 atoms, 384 k-points, 3,072-point k-mesh for the non-self-consistent bands, spin-polarised): 14 min on 4 vCPUs (Intel Xeon).", "Together these used 62 vCPU-minutes."]}}